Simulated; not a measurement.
{"formula": "Li2Ta4O11", "space_group": "R-3c", "property": "large polarons", "method": {"name": "r²SCAN, by Fröhlich's model and Feynman's solution of it, from the band masses, the Born charges and the vibrations at Γ", "program": "dft", "known_error": "In our tests on six simple semiconductors and halides, the electrons' coupling lay within 20% of the value that follows from measurements in five (listed by Devreese, arXiv:cond-mat/0004497) and was half of it in CuCl (whose measured phonon we took from memory), and holes, edges of d or f bands and compounds of Pb, Bi or Po weren't tested."}, "notes": ["Spin–orbit coupling is left out. Where an edge is made of the levels of Ta, other than s levels, it can change that carrier's mass severalfold, and the other values change with the mass.", "Masses are in electron masses, at the polar phonons' energy from each band edge, and α is the Fröhlich coupling. The model leaves out short-range forces, which can trap a carrier whatever its α.", "Here k is in the reciprocal vectors of the cell that is given.", "The remaining notes are on the crystal's structure and ground state.", "In a wide-gap oxide of Ti, V, Nb, Ta, Mo or W, the gap in r²SCAN is typically 0 to 15% below the measured edge of absorption, by our tests.", "With spin–orbit coupling a gap in r²SCAN is usually too narrow, so it needn't be nearer the real one than the gap without."], "values": {"electron_frohlich_coupling": 3.25, "electron_polaron_binding_meV": 265, "electron_polaron_mass_m_e": 3.3, "hole_frohlich_coupling": 4.2, "hole_polaron_binding_meV": 351, "hole_polaron_mass_m_e": 11, "mean_longitudinal_polar_phonon_meV": 78}, "structure": {"cell": {"a": 6.219, "c": 36.579}, "sites": [["Li", "12c", 0, 0, 0.1476], ["Ta", "6b", 0, 0, 0], ["Ta", "18e", 0.3586, 0, 0.25], ["O", "12c", 0, 0, 0.0933], ["O", "18e", 0.756, 0, 0.25], ["O", "36f", 0.0575, 0.2872, 0.531]], "relaxed_in": "r²SCAN", "starting_structure": "a calculated one from the Materials Project"}, "ground_state": {"method": "r²SCAN", "program": "dft", "energy_above_hull_meV_per_atom": 31, "magnetic_order": "none"}, "notes_on_the_results": {"notes": ["ε∞ is 4.69 and ε₀ is 49.0, and 1/ε∞ − 1/ε₀, as a mean over directions, is 0.193. The longitudinal polar modes that screen most lie between 37 and 112 meV. One mean stands for them only roughly.", "Electrons, at the zone-boundary point k = (0, 0.5, 1): the conductivity mass is 1.5, and α uses ⟨√m⟩² = 1.5. Summed over the polar modes, α is 3.25, and with a mean phonon of 78 meV the length √(ħ/2mω) is 5.6 Å. The polaron is bound by 265 meV, and its mass is 3.3. With the band's anisotropy, the coupling adds to the polaron's mass, to first order, as α = 3.80 would in a round band. By direction and band, the masses run from about 0.72 to 3.3 or more, so one mass stands for them only roughly. So heavy a carrier, with so short a length, may really be a small polaron, which this model doesn't describe.", "Holes, at Γ: the conductivity mass is 3.6, and α uses ⟨√m⟩² = 2.6, over 2 bands. Summed over the polar modes, α is 4.20, and with a mean phonon of 79 meV the length √(ħ/2mω) is 4.3 Å. The polaron is bound by 351 meV, and its mass is 11. With the band's anisotropy, the coupling adds to the polaron's mass, to first order, as α = 4.66 would in a round band. The bands' mixing, which is left out, would make the polaron heavier. By direction and band, the masses run from about 0.91 to 5.1 or more, so one mass stands for them only roughly. So heavy a carrier, with so short a length, may really be a small polaron, which this model doesn't describe.", "Each band within 0.12 eV of an edge is calculated out to 0.4 Å⁻¹ from it, and interpolated smoothly between the calculated directions. The conductivity mass is from the carriers' mean squared speed in those bands, by Boltzmann's weights. Their kT is set to two fifths of the phonons' energy, so that a parabolic band's current would be carried at that energy.", "For the coupling and the range of masses, a band is taken as a parabola in each direction, which understates α and the polaron's mass where it flattens further out. Where it doesn't reach the phonons' energy, the parabola is fitted where it comes nearest to that, and is rough. In the coupling, a split-off band counts by its Boltzmann factor at 300 K, or is left out if it's over 0.04 eV away and flat in some direction. A polaron's mass is the conductivity mass times the factor that Feynman's whole solution gives for the ellipsoid that best fits its band."]}, "run_times": {"this_property": ["r²SCAN DFPT Γ-point phonons, permittivity and Born charges with their ground state (34 atoms, 32 k-points, further k-points of its own for the field's response): 97 s on 16 vCPUs (AMD EPYC).", "r²SCAN single point with band energies, 2 runs (34 atoms, 32 k-points): 19 s (bands at 56 k-points) and 23 s (bands at 98 k-points) on 16 vCPUs (AMD EPYC).", "Together these used 37 vCPU-minutes."]}}